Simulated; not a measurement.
{"formula": "CuPtSe4", "space_group": "C2/m", "property": "plasma frequency and Fermi velocity", "method": {"name": "r²SCAN+rVV10", "program": "The DFT code and BoltzTraP2 26.3.1", "known_error": "In our tests on 28 metals, its plasma frequencies missed the measured ones by 13% in the median and were mostly too high, most of all in the magnets Fe and FeSn, at 1.7 and 2.6 times the measured."}, "notes": ["BoltzTraP2 interpolated the bands from 1334 irreducible k-points. The sums over the Fermi surface are at 300 K, without spin–orbit coupling. The plasma frequency is Drude's, unscreened. All electrons are taken to have one mean free path λ, which isn't calculated. Correlations that make electrons heavier are left out."], "values": {"plasma_frequency_eV": 4.3, "rms_fermi_velocity_1e5_m_per_s": 5.74, "resistivity_times_mean_free_path_1e-16_ohm_m2": 16.3, "lowest_plasma_frequency_eV": 2.86, "highest_plasma_frequency_eV": 5.14, "resistivity_times_mean_free_path_along_best_axis_1e-16_ohm_m2": 12.2, "resistivity_times_mean_free_path_along_worst_axis_1e-16_ohm_m2": 31.6}, "structure": {"cell": {"a": 11.497, "b": 3.726, "c": 6.422, "beta": 122.63}, "sites": [["Cu", "2a", 0, 0, 0], ["Pt", "2d", 0, 0.5, 0.5], ["Se", "4i", 0.1259, 0, 0.444], ["Se", "4i", 0.357, 0, 0.0371]], "relaxed_in": "r²SCAN+rVV10", "starting_structure": "a calculated one from the Alexandria database"}, "ground_state": {"method": "r²SCAN+rVV10", "program": "dft", "energy_above_hull_meV_per_atom": 63, "magnetic_order": "none"}, "notes_on_the_results": {"notes": ["The plasma frequency is 5.14 eV at 2° from a, 4.58 along b and 2.86 at 2° from the normal to the ab plane, with a root mean square of 4.30. On their own k-mesh, these sums have 0.41 states per eV and atom at the Fermi level.", "The resistivity times λ is 12.2 × 10⁻¹⁶ Ω m² at 4° from a, 14.2 along b and 31.6 at 4° from the normal to the ab plane, with a harmonic mean of 16.3."]}, "run_times": {"this_property": ["r²SCAN+rVV10 single point with band energies, 5 runs (6 atoms, 384 k-points): from 8 s (bands at 320 k-points) to 32 s (bands at 1,334 k-points) on 16 vCPUs, summing to 71 s.", "BoltzTraP2, band interpolation and Boltzmann transport, 3 runs (6 atoms, 3 bands): from 4 s (180 irreducible k-points) to 13 s (1,334 irreducible k-points) on 4 vCPUs (Intel Xeon), summing to 23 s.", "Together these used 20 vCPU-minutes."]}}